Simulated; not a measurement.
{"formula": "PbICl", "space_group": "Pnma", "property": "refractive index and optical absorption", "method": {"name": "r²SCAN+rVV10 by independent particles, moved to HSE06's gap, without excitons, local fields, phonons or spin–orbit coupling", "program": "dft", "known_error": "In our tests on 54 crystals with direct gaps over 1.2 eV, it missed the refractive index measured below the gap by 3% on average, while Abbe numbers were about a quarter too high, and absorption near the edge was often only half the measured."}, "notes": ["The onsets share the error of HSE06's gap. In our tests on ten halides of Tl or Pb, HSE06 without spin–orbit coupling missed the measured gap by 0.3 eV on average, either way.", "In our tests on five halides of Tl or Pb, HSE06's gap with the coupling was 0.4 to 1.0 eV narrower than the measured one.", "Coordinates of k are in the reciprocal axes of the conventional cell.", "The remaining notes are on the crystal's structure and ground state.", "Without spin–orbit coupling, the gap in r²SCAN+rVV10 of a halide of Tl or Pb is typically about 10% too narrow.", "With spin–orbit coupling a gap in r²SCAN+rVV10 is usually too narrow, so it needn't be nearer the real one than the gap without."], "caution": "Some of these results are doubtful; see the notes after them.", "structure": {"cell": {"a": 8.177, "b": 4.59, "c": 9.634}, "sites": [["Pb", "4c", 0.2069, 0.25, 0.1237], ["I", "4c", 0.4689, 0.25, 0.8304], ["Cl", "4c", 0.3598, 0.25, 0.4405]], "relaxed_in": "r²SCAN+rVV10", "starting_structure": "a calculated one from the Materials Project"}, "values": {"refractive_index_at_long_wavelengths": 2.55, "electronic_permittivity": 6.49, "refractive_index_at_589_nm": 2.74, "refractive_index_at_589_nm_by_polarisation": {"along a": 2.73, "along b": 2.8, "along c": 2.68}, "birefringence_at_long_wavelengths": 0.103, "birefringence_at_589_nm": 0.125, "abbe_number": 11, "onset_of_direct_absorption_at_1_per_μm_eV": 3.59, "onset_above_band_gap_eV": 0.05, "onset_of_direct_absorption_at_10_per_μm_eV": 3.71, "direct_absorption_at_589_nm_per_μm": 0, "efficiency_of_an_ideal_solar_cell_0.5_μm_thick_by_direct_absorption_percent": 0.9}, "ground_state": {"method": "r²SCAN+rVV10", "program": "dft", "energy_above_hull_meV_per_atom": 0, "magnetic_order": "none"}, "notes_on_the_results": {"notes": ["Every transition is moved up by 0.39 eV, which makes the least direct gap 3.59 eV, as in HSE06. The band gap in HSE06 is 3.54 eV, and without phonons nothing is absorbed between the two.", "The transition across r²SCAN+rVV10's least direct gap, at a point near k = (0.34, 0.24, 0), is allowed: its Kane energy 2|p|²/m is 3.75 eV, as a mean over polarisations (6.0 along a, 5.2 along b and 0.00 along c). Another strong transition lies only 0.15 eV higher, and isn't counted.", "The polarisations' onsets lie close together: their spread, from where one reaches 1 per μm to where all do, is 0.06 eV.", "Up to 11 eV, the mean ε₂, smoothed, has peaks of 15 at 4.9 eV and 4.1 at 9.9 eV.", "Spin–orbit coupling, which is left out, narrows the least direct gap by 0.77 eV, and may move the onsets by as much. A solar cell's efficiency could be far from this one.", "The remaining notes are on the crystal's structure and ground state.", "Learned potentials relaxed some other structures of this formula and put them higher, and DFT didn't calculate them, so one may still be lower."]}, "run_times": {"this_property": ["HSE06 single point with band energies (12 atoms, 16 k-points, bands at 10 k-points): 64 s on 16 vCPUs (Intel Xeon).", "r²SCAN+rVV10 single point with independent-particle optics, 2 runs (12 atoms, 54 k-points): 29 s (1 k-point for the optics, 27 empty bands) and 6.8 min (64 empty bands) on 4 vCPUs (AMD EPYC).", "Together these used 46 vCPU-minutes."]}}